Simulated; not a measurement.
{"formula": "CuSO4", "space_group": "Pban", "property": "effective masses", "method": {"name": "r²SCAN+rVV10 without spin–orbit coupling or phonons, as the bare bands' conductivity masses, averaged over each edge's carriers at 300 K", "program": "The DFT code and BoltzTraP2 26.3.1"}, "notes": ["The layers lie in the ac plane.", "A carrier's mass is the harmonic mean over directions.", "The distance to the next band is the least at one k-point, among the states within 0.1 eV of the edge.", "The moments are held in their order, which a real crystal may have lost at 300 K. Another order, even of nearly the same energy, can halve or double a heavy mass.", "The remaining notes are on the crystal's structure and ground state.", "Without a U, the gap in r²SCAN+rVV10 of a compound with moments on an open d shell can be several times too narrow.", "r²SCAN+rVV10 can choose the wrong magnetic order, or give one to a crystal that really has none."], "caution": "Some of these results are doubtful; see the notes after them.", "values": {"electron_mass_mₑ": 7.5, "electron_masses_by_direction_mₑ": {"along c": 5.1, "along a": 7.6, "along b": 14}, "electron_mass_within_layers_mₑ": 6.1, "electron_density_of_states_mass_mₑ": 9.3, "effective_density_of_conduction_states_at_300_K_per_cm3": 7.1e+20, "distance_to_the_next_conduction_band_of_its_spin_eV": 0.0, "hole_mass_mₑ": 5.0, "hole_masses_by_direction_mₑ": {"along c": 3.6, "along a": 3.8, "along b": 16}, "hole_mass_within_layers_mₑ": 3.7, "hole_density_of_states_mass_mₑ": 8.1, "effective_density_of_valence_states_at_300_K_per_cm3": 5.8e+20, "distance_to_the_next_valence_band_of_its_spin_eV": 0.0}, "structure": {"origin_choice": 2, "cell": {"a": 4.244, "b": 7.74, "c": 4.18}, "sites": [["Cu", "2a", 0.25, 0.25, 0], ["S", "2c", 0.75, 0.25, 0.5], ["O", "8m", 0.0477, 0.6407, 0.2938]], "relaxed_in": "r²SCAN+rVV10", "starting_structure": "a calculated one from the Alexandria database"}, "ground_state": {"method": "r²SCAN+rVV10", "program": "dft", "energy_above_hull_meV_per_atom": 86, "magnetic_order": "antiferromagnetic"}, "notes_on_the_results": {"notes": ["Two bands of one spin meet at the valence top, to within 5 meV.", "The gap of these bands, 1.15 eV, is well under HSE06's, 3.34, but HSE06 can overstate the gaps of such compounds, so either may be the nearer.", "The magnetic cell is twice as large as the crystal's primitive cell. That folds the bands, so the next band can be the same one, brought from another wavevector.", "The remaining notes are on the crystal's structure and ground state.", "The crystal lies 86 meV per atom above another structure of this formula, a measured one (COD 9009830) in space group Pnma."], "on_the_method": {"known_error": "We have no test on magnets or on bands as narrow as its electrons' and holes', whose masses depend strongly on the functional, and whose real carriers often hop as small polarons."}}, "run_times": {"this_property": ["r²SCAN+rVV10 single point with band energies, 7 runs (24 atoms, 160 k-points, spin-polarised): from 19 s (bands at 1 k-point) to 1.7 min (bands at 320 k-points) on 16 vCPUs (Intel Xeon), summing to 5.7 min.", "BoltzTraP2, band interpolation and Boltzmann transport (24 atoms, 24 bands, 521 irreducible k-points): 23 s on 4 vCPUs (AMD EPYC).", "Together these used 92 vCPU-minutes."]}}